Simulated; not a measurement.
{"formula": "Hf3TaRh2", "space_group": "P4/mmm", "property": "Bader charges", "method": {"name": "r²SCAN, with Bader's analysis of the density", "program": "our DFT code", "known_error": "In our tests on over 100 crystals, our DFT code's and VASP's mean charges of an element differed by 0.01 e in the median, and by about 0.3 e at most, in perchlorates, where our DFT code's match a calculation with all the electrons."}, "notes": ["Sites are numbered by element in the order of the structure's list, and are given only where an element's atoms differ by 0.05 e or more.", "A Bader charge is not an oxidation state: in a salt it's usually smaller, and in an alloy it also counts how the atoms share the space.", "Our own script averages the atoms' charges, and gives any maximum of the density on a bond between two like atoms of a non-metal or metalloid to those atoms.", "Electrons between the atoms, as in an electride, count as an atom's unless the density has a maximum there.", "The values leave out spin–orbit coupling."], "structure": {"cell": {"a": 3.273, "c": 10.097}, "sites": [["Hf", "1a", 0, 0, 0], ["Hf", "2g", 0, 0, 0.3202], ["Ta", "1d", 0.5, 0.5, 0.5], ["Rh", "2h", 0.5, 0.5, 0.1532]], "relaxed_in": "r²SCAN", "starting_structure": "a calculated one from the Alexandria database"}, "values": {"mean_charges_e": {"Hf": 1.31, "Ta": -0.74, "Rh": -1.59}, "charges_of_unlike_sites_e": {"Hf1": 1.65, "Hf2": 1.14}, "mean_basin_volumes_Å3": {"Hf": 14.4, "Ta": 22.4, "Rh": 21.3}}, "ground_state": {"method": "r²SCAN", "program": "our DFT code", "energy_above_hull_meV_per_atom": 30, "magnetic_order": "none"}, "run_times": {"this_property": ["Our DFT code, r²SCAN single point with Bader charges (6 atoms, 864 k-points): 25 s on 4 vCPUs (AMD EPYC)."]}}